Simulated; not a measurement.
{"formula": "LiAgHfCl6", "space_group": "P-31c", "property": "relaxed structure and formation energy", "method": {"name": "r²SCAN", "program": "dft", "known_error": "On oxides and halides in our tests, it missed measured formation enthalpies by 0.07 eV per atom and volumes by 1% on average. Its competing phases and elements may have used any of our builds. Put on one zero, their energies agreed within 0.13 meV per atom in nine of ten, but about one magnetic run in fifty ended in another state."}, "notes": ["A learned potential took the relaxation's first steps, and DFT finished it. No distortion of lower symmetry was looked for, except any that an order of spins or orbitals brings, so the crystal may be unstable against one.", "The values with spin–orbit coupling rest on a further run, with no atom moved. All the others leave it out.", "The hull is built from a list of measured and predicted phases of these elements, in the same method. Most of those were relaxed by a learned potential and then loosely by DFT, which in a few left the potential's cell as it was.", "In our tests the cohesive energies of 22 transition metals missed by 0.4 eV per atom on average, and a compound carries its elements' errors in proportion.", "The formation energy is relative to bcc Li, fcc Ag, hcp Hf and Cl₂ molecules.", "Our list of phases has no other structure of this formula, so none was compared.", "r²SCAN puts Cu's and Ag's filled d levels too high, so such a compound's gap is typically 1 to 2 eV too narrow, and can close."], "structure": {"cell": {"a": 6.404, "c": 11.925}, "sites": [["Li", "2c", "1/3", "2/3", 0.25], ["Ag", "2b", 0, 0, 0], ["Hf", "2d", "2/3", "1/3", 0.25], ["Cl", "12i", 0.0113, 0.3597, 0.632]], "relaxed_in": "r²SCAN", "before_relaxation": {"source": "a calculated one from the Alexandria database", "space_group": "P-31c", "cell": {"a": 6.472, "c": 12.103}, "sites": [["Li", "2c", "1/3", "2/3", 0.25], ["Ag", "2b", 0, 0, 0], ["Hf", "2d", "2/3", "1/3", 0.25], ["Cl", "12i", 0.0136, 0.3618, 0.6335]]}}, "values": {"formation_energy_eV_per_atom": -1.801, "energy_above_hull_meV_per_atom": 0, "cohesive_energy_eV_per_atom": 3.87, "band_gap_eV": 3.2, "gap_is_direct": false, "least_direct_gap_eV": 3.25, "density_g_per_cm3": 3.97, "volume_Å3_per_atom": 23.53, "magnetic_order": "none", "formation_energy_with_spin_orbit_eV_per_atom": -1.799, "band_gap_with_spin_orbit_eV": 3.16, "least_direct_gap_with_spin_orbit_eV": 3.2, "dimensions_of_bonding": 3, "is_polar": false, "nearest_neighbours_Å": {"Hf–Cl": 2.46, "Li–Cl": 2.55, "Ag–Cl": 2.76}, "neighbours": {"Li": "6 Cl at 2.55 Å [LiCl₆ octahedron, angles 83 to 93°]", "Ag": "6 Cl at 2.76 Å [AgCl₆ octahedron]", "Hf": "6 Cl at 2.46 Å [HfCl₆ octahedron]", "Cl": "1 Hf at 2.46 Å, 1 Li at 2.55 Å and 1 Ag at 2.76 Å"}, "shortest_distances_of_other_pairs_Å": {"Li–Hf": 3.7}, "lowest_mixture_of_other_formulas": [{"formula": "Ag2HfCl6", "space_group": "P2_1/c", "share_of_atoms": 0.5, "formation_energy_eV_per_atom": -1.466, "structure_is_from": "Alexandria"}, {"formula": "Li2HfCl6", "space_group": "P-31c", "share_of_atoms": 0.5, "formation_energy_eV_per_atom": -2.125, "structure_is_by_analogy": true}], "energy_above_that_mixture_meV_per_atom": -6}, "notes_on_the_results": {"notes": ["Through its 6 Cl, Li shares edges with 3 Hf, and corners with 6 Ag. Through its 6 Cl, Ag shares corners with 6 Li and 6 Hf. Through its 6 Cl, Hf shares edges with 3 Li, and corners with 6 Ag.", "The relaxed crystal is itself among the listed phases, one from Alexandria.", "No moments survive from a start with parallel spins.", "The band gap is indirect, from M to a point near k = (0.33, 0.33, 0.42). The least direct gap lies at a point near k = (0.33, 0.33, 0.42). Here k is in the reciprocal axes of the conventional cell."]}, "run_times": {"relaxation_and_ground_state": ["The learned potential PET-MAD, first guess at the structure, which DFT may not use (18 atoms): 13 s on 4 vCPUs (AMD EPYC).", "r²SCAN single point, 3 runs (18 atoms): from 17 s (18 k-points) to 23 s (144 k-points) on 4 vCPUs (Intel Xeon), summing to 62 s.", "r²SCAN relaxation (18 atoms, 32 k-points, 5 steps): 31 s on 4 vCPUs (Intel Xeon).", "r²SCAN single point with band energies, 2 runs (18 atoms, 32 k-points): 10 s (bands at 39 k-points) and 17 s (bands at 42 k-points) on 16 vCPUs (Intel Xeon).", "r²SCAN single point with band energies (18 atoms, 32 k-points, bands at 24 k-points): 38 s on 4 vCPUs (Intel Xeon).", "r²SCAN+SOC single point with band energies (18 atoms, 18 k-points, bands at 10 k-points): 10 s on 16 vCPUs (Intel Xeon).", "Together these used 19 vCPU-minutes."]}}